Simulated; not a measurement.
{"material": "amorphous Hf₀.₆Si₀.₄O₁.₂₂N₀.₅₂ on monolayer WSe₂", "family": "amorphous insulators on monolayer channels", "design": {"channel": "WSe2", "host": "Hf", "guest": "Si", "share": 0.4, "nitrogen": 0.3}, "what": "one cell of amorphous Hf₀.₆Si₀.₄O₁.₂₂N₀.₅₂", "formula": "Hf24N20O50Si16", "method": "Quenched from the melt with the learned potential PET-MAD, which also gave the vibrations, and relaxed with its cell in r²SCAN (our DFT code). The gap with vibrations is from one snapshot, so its difference from the gap at rest is noisy. A gap is at Γ. It passes over one filled level for every 20 anions, and up to as many empty ones that are spread over fewer than ten atoms. The optical permittivity is from r²SCAN in VASP.", "check_against_measurements": {"summary": "This method failed its check, against 20 barriers for holes by photoemission on MoS₂ and WS₂ of one or more layers. A change of insulator was 1.31 eV off (root mean square), where 0.5 was allowed and predicting no change gives 1.28. The values were 1.0 eV off, and the worst, one each of TiO₂ and ZnO, 2.5 eV. Three changes of channel on silica were 0.95 eV off, against 0.57. Six conduction edges by internal photoemission were from 0.4 eV too low to 1.4 eV too high. These figures are from before hydrogen was tethered to the anions in the melt. The channel's gap, which the barrier for electrons subtracts, is unchecked, as are the density, the permittivity and the bonds.", "properties": {}}, "caveats": ["By our own rule, a cell is partly crystallised if its cations' strongest Bragg peak is over half a perfect crystal's. Glassy ones have 0.15 to 0.4 of it, and some lie between.", "The hybrid's gaps of these glasses can miss those of real films by about 2 eV either way. Silica's is 9.9 eV against a measured 8.9 (Afanas'ev and Stesmans, 2000)."], "quench_ps": 14.4, "partly_crystallised": false, "density_g_cm3": 6.214, "optical_permittivity_zz": 3.902, "gap_ev": {"r2scan": 3.499, "hse06": 4.366, "dielectric_dependent_pbe0": 5.169, "dielectric_dependent_pbe0_with_vibrations": 4.914}, "cations": {"Hf": {"anions_around": 5.792, "median_bond_angstrom": 2.098}, "Si": {"anions_around": 4.0, "median_bond_angstrom": 1.674}}, "largest_force_left_ev_angstrom": 0.034, "structure_from_learned_potential": {"lattice_angstrom": [[11.57, 0.0, 0.0], [0.0, 11.57, 0.0], [0.0, 0.0, 11.57]], "sites_fractional": [["Hf", 0.4786, 0.2485, 0.9567], ["O", 0.6759, 0.7302, 0.2393], ["O", 0.4735, 0.4355, 0.6019], ["Si", 0.8612, 0.5364, 0.0624], ["N", 0.8301, 0.3867, 0.0996], ["Si", 0.853, 0.2492, 0.5791], ["O", 0.0532, 0.8668, 0.0137], ["O", 0.7114, 0.4949, 0.587], ["Si", 0.0408, 0.0753, 0.5403], ["O", 0.2089, 0.2841, 0.2625], ["O", 0.8977, 0.6161, 0.4881], ["O", 0.5501, 0.0997, 0.9952], ["O", 0.4059, 0.7282, 0.1985], ["Si", 0.0354, 0.8862, 0.8749], ["N", 0.1038, 0.1919, 0.4831], ["Hf", 0.7271, 0.8788, 0.5147], ["O", 0.5417, 0.8199, 0.0449], ["Si", 0.7305, 0.3415, 0.0014], ["O", 0.1587, 0.9599, 0.8538], ["O", 0.598, 0.6134, 0.7675], ["Si", 0.6854, 0.0656, 0.9786], ["O", 0.5352, 0.2236, 0.5367], ["O", 0.8738, 0.8008, 0.1626], ["Si", 0.7941, 0.9089, 0.8061], ["O", 0.4689, 0.3739, 0.3706], ["Hf", 0.5273, 0.7353, 0.3201], ["N", 0.9237, 0.9736, 0.8438], ["Hf", 0.9865, 0.2382, 0.0851], ["O", 0.9283, 0.5885, 0.1773], ["Si", 0.2112, 0.9819, 0.7259], ["N", 0.1982, 0.7333, 0.5094], ["N", 0.9851, 0.2909, 0.2744], ["Si", 0.3845, 0.0324, 0.3], ["Hf", 0.5582, 0.5855, 0.5981], ["Hf", 0.5104, 0.2976, 0.2262], ["N", 0.0929, 0.4031, 0.1099], ["Hf", 0.6164, 0.1193, 0.6928], ["Hf", 0.3342, 0.2476, 0.7068], ["O", 0.8671, 0.604, 0.7178], ["O", 0.8257, 0.8367, 0.3879], ["N", 0.0256, 0.7178, 0.3331], ["O", 0.4839, 0.1398, 0.3128], ["Hf", 0.1512, 0.3038, 0.891], ["N", 0.9816, 0.2439, 0.9041], ["N", 0.7407, 0.6118, 0.0257], ["Si", 0.09, 0.5182, 0.0196], ["Hf", 0.0764, 0.6046, 0.4651], ["O", 0.9446, 0.35, 0.5841], ["O", 0.325, 0.9045, 0.0434], ["O", 0.7285, 0.4134, 0.8828], ["Hf", 0.8792, 0.1434, 0.8119], ["Hf", 0.6499, 0.1478, 0.4047], ["O", 0.5085, 0.2227, 0.7791], ["Hf", 0.8461, 0.9685, 0.2156], ["O", 0.7237, 0.0254, 0.3227], ["N", 0.9783, 0.0781, 0.1712], ["Hf", 0.4269, 0.8947, 0.5625], ["N", 0.1218, 0.4572, 0.3865], ["N", 0.2635, 0.0807, 0.2293], ["N", 0.1652, 0.1769, 0.0431], ["N", 0.0253, 0.9928, 0.4189], ["Si", 0.103, 0.3843, 0.2602], ["Hf", 0.0856, 0.1337, 0.3152], ["O", 0.457, 0.9332, 0.2295], ["O", 0.3299, 0.2946, 0.8796], ["O", 0.3062, 0.0814, 0.7173], ["O", 0.4115, 0.7199, 0.6112], ["O", 0.9245, 0.125, 0.615], ["Hf", 0.1273, 0.8511, 0.3863], ["Hf", 0.842, 0.6754, 0.313], ["N", 0.7101, 0.0354, 0.8309], ["O", 0.7893, 0.2529, 0.4525], ["O", 0.5199, 0.9787, 0.6668], ["O", 0.22, 0.6536, 0.7428], ["O", 0.3189, 0.3005, 0.5366], ["Hf", 0.0501, 0.743, 0.1521], ["O", 0.1045, 0.0001, 0.6402], ["Hf", 0.1186, 0.351, 0.5551], ["Hf", 0.177, 0.9811, 0.085], ["O", 0.7564, 0.7944, 0.8807], ["Hf", 0.054, 0.5981, 0.7825], ["N", 0.3886, 0.2605, 0.1097], ["Hf", 0.8201, 0.36, 0.2892], ["O", 0.0795, 0.5251, 0.6238], ["O", 0.7982, 0.8835, 0.6697], ["N", 0.1677, 0.2933, 0.7187], ["O", 0.1536, 0.4803, 0.8941], ["Si", 0.4251, 0.8434, 0.118], ["O", 0.7751, 0.5127, 0.3283], ["O", 0.5575, 0.8543, 0.4535], ["Si", 0.2607, 0.2095, 0.1503], ["O", 0.6765, 0.2611, 0.2632], ["O", 0.0298, 0.7667, 0.8062], ["O", 0.7071, 0.7054, 0.5635], ["N", 0.1578, 0.8692, 0.2184], ["Si", 0.4519, 0.3378, 0.5046], ["O", 0.282, 0.869, 0.6776], ["N", 0.7441, 0.9733, 0.0716], ["Hf", 0.7398, 0.5877, 0.8492], ["O", 0.6925, 0.0542, 0.5448], ["O", 0.7554, 0.1993, 0.9732], ["Hf", 0.7082, 0.7856, 0.0597], ["O", 0.5232, 0.6118, 0.4263], ["O", 0.7644, 0.2334, 0.6901], ["N", 0.9601, 0.5537, 0.9521], ["Si", 0.2683, 0.7255, 0.6373], ["O", 0.1519, 0.6301, 0.0754], ["O", 0.3493, 0.9784, 0.4275], ["Si", 0.8026, 0.5995, 0.5895], ["O", 0.5952, 0.3417, 0.0546]]}, "structure_after_r2scan": {"lattice_angstrom": [[11.734, 0.176, -0.038], [0.176, 11.608, 0.184], [-0.038, 0.184, 11.41]], "sites_fractional": [["Hf", 0.474, 0.2507, 0.955], ["O", 0.6809, 0.7378, 0.2426], ["O", 0.4848, 0.4444, 0.596], ["Si", 0.8599, 0.5374, 0.0644], ["N", 0.8254, 0.3871, 0.1002], ["Si", 0.849, 0.2485, 0.579], ["O", 0.0579, 0.8695, 0.0135], ["O", 0.7216, 0.4989, 0.5932], ["Si", 0.0342, 0.0695, 0.5389], ["O", 0.2037, 0.2787, 0.2636], ["O", 0.9045, 0.6096, 0.4849], ["O", 0.5533, 0.1058, 0.9973], ["O", 0.4185, 0.7324, 0.1945], ["Si", 0.0399, 0.8866, 0.872], ["N", 0.1039, 0.1829, 0.485], ["Hf", 0.7303, 0.8867, 0.5072], ["O", 0.548, 0.8336, 0.0409], ["Si", 0.7247, 0.3468, 0.0009], ["O", 0.1612, 0.9597, 0.8506], ["O", 0.6082, 0.6289, 0.7638], ["Si", 0.6876, 0.0701, 0.9835], ["O", 0.5349, 0.2283, 0.5355], ["O", 0.877, 0.8014, 0.1604], ["Si", 0.798, 0.9131, 0.8049], ["O", 0.457, 0.3771, 0.3688], ["Hf", 0.5337, 0.7475, 0.3221], ["N", 0.9263, 0.9733, 0.84], ["Hf", 0.9744, 0.2402, 0.0859], ["O", 0.9289, 0.5868, 0.1784], ["Si", 0.2093, 0.9709, 0.7181], ["N", 0.198, 0.7248, 0.5051], ["N", 0.9815, 0.2898, 0.2786], ["Si", 0.3889, 0.0348, 0.3028], ["Hf", 0.568, 0.5892, 0.5964], ["Hf", 0.5029, 0.3054, 0.2244], ["N", 0.0852, 0.4002, 0.1091], ["Hf", 0.6145, 0.1211, 0.6959], ["Hf", 0.3254, 0.2297, 0.7077], ["O", 0.8747, 0.6123, 0.7155], ["O", 0.8336, 0.8367, 0.3844], ["N", 0.0267, 0.7151, 0.3318], ["O", 0.4837, 0.1421, 0.3105], ["Hf", 0.1436, 0.2974, 0.8927], ["N", 0.9771, 0.2425, 0.9038], ["N", 0.7405, 0.6166, 0.0288], ["Si", 0.0839, 0.5154, 0.0172], ["Hf", 0.0813, 0.5968, 0.4637], ["O", 0.9407, 0.3455, 0.5807], ["O", 0.3292, 0.9116, 0.0423], ["O", 0.7275, 0.423, 0.8816], ["Hf", 0.877, 0.1448, 0.8144], ["Hf", 0.645, 0.1514, 0.4049], ["O", 0.5004, 0.223, 0.7766], ["Hf", 0.8491, 0.966, 0.2272], ["O", 0.7239, 0.022, 0.3359], ["N", 0.9685, 0.0827, 0.1754], ["Hf", 0.4315, 0.8994, 0.5761], ["N", 0.1197, 0.4505, 0.3856], ["N", 0.2657, 0.0763, 0.2307], ["N", 0.159, 0.175, 0.0486], ["N", 0.015, 0.9924, 0.4159], ["Si", 0.0972, 0.3794, 0.2603], ["Hf", 0.0834, 0.131, 0.3134], ["O", 0.4611, 0.9341, 0.233], ["O", 0.3184, 0.2687, 0.8815], ["O", 0.306, 0.0628, 0.6935], ["O", 0.415, 0.7182, 0.6076], ["O", 0.9216, 0.1228, 0.6152], ["Hf", 0.1184, 0.8463, 0.3872], ["Hf", 0.8442, 0.6737, 0.3136], ["N", 0.7143, 0.0393, 0.8357], ["O", 0.7844, 0.2516, 0.4521], ["O", 0.5246, 0.9802, 0.6796], ["O", 0.2242, 0.6422, 0.7373], ["O", 0.321, 0.3125, 0.5482], ["Hf", 0.0495, 0.7415, 0.1499], ["O", 0.099, 0.985, 0.6358], ["Hf", 0.1117, 0.3406, 0.5548], ["Hf", 0.1803, 0.9801, 0.0837], ["O", 0.7639, 0.7996, 0.8833], ["Hf", 0.058, 0.5984, 0.778], ["N", 0.3833, 0.2618, 0.1096], ["Hf", 0.8156, 0.3592, 0.2929], ["O", 0.0799, 0.5161, 0.6253], ["O", 0.7956, 0.8868, 0.6677], ["N", 0.1609, 0.2752, 0.7196], ["O", 0.1474, 0.475, 0.8916], ["Si", 0.4332, 0.8507, 0.1156], ["O", 0.7768, 0.5124, 0.3289], ["O", 0.5607, 0.8598, 0.4629], ["Si", 0.2584, 0.2074, 0.1514], ["O", 0.6685, 0.2693, 0.2651], ["O", 0.0402, 0.7676, 0.806], ["O", 0.7176, 0.7089, 0.5507], ["N", 0.155, 0.867, 0.2188], ["Si", 0.4509, 0.3454, 0.5084], ["O", 0.2804, 0.8566, 0.6769], ["N", 0.7454, 0.9767, 0.0814], ["Hf", 0.7475, 0.5965, 0.8494], ["O", 0.6883, 0.0588, 0.5496], ["O", 0.7546, 0.2039, 0.9757], ["Hf", 0.7122, 0.7919, 0.0613], ["O", 0.5327, 0.6174, 0.4229], ["O", 0.7625, 0.2344, 0.6911], ["N", 0.9548, 0.5544, 0.9497], ["Si", 0.2735, 0.7172, 0.6318], ["O", 0.1453, 0.6253, 0.0698], ["O", 0.3612, 0.9841, 0.435], ["Si", 0.81, 0.602, 0.5872], ["O", 0.5892, 0.3455, 0.0488]]}, "run_times": ["r²SCAN and HSE06 on the channel in our DFT code, 2 runs (3 to 12 atoms): 24 to 45 s each on 16 vCPUs (AMD EPYC, Intel Xeon).", "melt, quench and vibrations of the glass with PET-MAD, 6 runs (110 atoms): 1,594 to 2,235 s each on 4 vCPUs (AMD EPYC).", "r²SCAN relaxation of the glass in our DFT code, 6 runs (110 atoms): 132 to 493 s each on 16 vCPUs (AMD EPYC, Intel Xeon).", "levels of the glass in our DFT code, once with HSE06 and twice with dielectric-dependent PBE0, 6 runs (110 atoms): 408 to 631 s each on 16 vCPUs (AMD EPYC, Intel Xeon).", "melt and quench of the film with PET-MAD, 16 runs (143 atoms): 850 to 3,036 s each on 4 vCPUs (AMD EPYC, Intel Xeon).", "relaxation of the sheet on the film with PET-MAD and D3, 16 runs (179 atoms): 401 to 699 s each on 4 vCPUs (AMD EPYC).", "r²SCAN+rVV10 relaxation of the stack in our DFT code, 16 runs (179 atoms): 106 to 358 s each on 16 vCPUs (AMD EPYC, Intel Xeon)."]}